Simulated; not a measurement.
{"formula": "Ba2HgZnO2Se2", "space_group": "P3m1", "property": "refractive index and optical absorption", "method": {"name": "r²SCAN by independent particles, moved to HSE06's gap, without excitons, local fields, phonons or spin–orbit coupling", "program": "dft", "known_error": "In our tests on 54 crystals with direct gaps over 1.2 eV, it missed the refractive index measured below the gap by 3% on average, while Abbe numbers were about a quarter too high, and absorption near the edge was often only half the measured."}, "notes": ["If p, d or f levels of Hg form a band edge, spin–orbit coupling mixes them, which can shrink the spread between polarisations.", "The onsets share the error of HSE06's gap. In our tests on 150 semiconductors to which it gave 1 to 4 eV, HSE06 missed the measured gap by 0.3 eV on average, and was up to about 1 eV too narrow in ionic ones.", "The remaining notes are on the crystal's structure and ground state.", "The gap of an oxide of Zn, Cd, In or tetravalent Sn in r²SCAN is often half the real one."], "caution": "Some of these results are doubtful; see the notes after them.", "values": {"refractive_index_at_long_wavelengths": 2.34, "electronic_permittivity": 5.46, "refractive_index_at_589_nm": 2.62, "refractive_index_at_589_nm_by_polarisation": {"across c": 2.77, "along c": 2.32}, "birefringence_at_long_wavelengths": 0.241, "birefringence_at_589_nm": 0.454, "abbe_number": null, "onset_of_direct_absorption_at_1_per_μm_eV": 1.89, "onset_above_band_gap_eV": 0.01, "onset_of_direct_absorption_at_10_per_μm_eV": 3.16, "direct_absorption_at_589_nm_per_μm": 6.9, "efficiency_of_an_ideal_solar_cell_0.5_μm_thick_by_direct_absorption_percent": 24.9}, "structure": {"cell": {"a": 4.253, "c": 12.48}, "sites": [["Ba", "1a", 0, 0, 0], ["Ba", "1b", "1/3", "2/3", 0.4824], ["Hg", "1c", "2/3", "1/3", 0.7122], ["Zn", "1c", "2/3", "1/3", 0.2116], ["O", "1c", "2/3", "1/3", 0.0608], ["O", "1c", "2/3", "1/3", 0.5376], ["Se", "1a", 0, 0, 0.2792], ["Se", "1b", "1/3", "2/3", 0.7998]], "relaxed_in": "r²SCAN", "starting_structure": "a calculated one from the Open Quantum Materials Database"}, "ground_state": {"method": "r²SCAN", "program": "dft", "energy_above_hull_meV_per_atom": 64, "magnetic_order": "none"}, "notes_on_the_results": {"notes": ["Every transition is moved up by 0.51 eV, which makes the least direct gap 1.87 eV, as in HSE06. That is also its band gap.", "The transition across r²SCAN's least direct gap, at Γ, is allowed: its Kane energy 2|p|²/m is 5.14 eV, as a mean over polarisations (7.7 across c and 0.00 along c). That is summed over the 2 transitions within about 0.03 eV of the lowest.", "Some polarisation reaches 1 per μm at 1.88 eV, and at 2.28 eV all of them do, a spread of 0.40 eV. By axis, it is first reached at 1.88 eV across c and 2.28 eV along c.", "Up to 9 eV, the mean ε₂, smoothed by 0.1 eV, has 5 peaks, of which the lowest in energy and the most prominent are 1.5 at 2.2 eV, 5.1 at 4.9 eV, 5.8 at 5.8 eV and 7.2 at 7.3 eV.", "Light of 589 nm lies above the direct gap, so the index there is the real part of a complex one, which we haven't tested and which can change fast with the wavelength. The mean index doesn't rise from 656 nm to 486, where it is 2.69 and 2.49, so it has no Abbe number.", "Sunlight (AM1.5G) offers 17.6 mA/cm² above the band gap of 1.87 eV, of which a film 500 nm thick on a mirror, with no reflection at its front, absorbs 17.2. With only the radiative loss of a perfect absorber with that gap, a film's efficiency would be 24.9%.", "Spin–orbit coupling, which is left out, narrows the least direct gap by 0.13 eV, and may move the onsets by as much."]}, "run_times": {"this_property": ["HSE06 single point with band energies (8 atoms, 144 k-points, bands at 1 k-point): 40 s on 16 vCPUs (Intel Xeon).", "r²SCAN single point with independent-particle optics (8 atoms, 144 k-points, 95 bands, k·p interpolation between the k-points): 53 s on 4 vCPUs (Intel Xeon).", "r²SCAN single point with independent-particle optics (8 atoms, 144 k-points, 1 k-point for the optics, 23 empty bands): 27 s on 4 vCPUs (Intel Xeon).", "Together these used 16 vCPU-minutes."]}}